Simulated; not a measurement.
{"material": "amorphous La₆₀Al₂₁Zr₁₀Ta₉ oxide", "family": "amorphous high-κ oxides", "design": {"base": "La", "second": "Zr", "second_percent": 10, "third": "Al", "third_percent": 21, "fourth": "Ta", "fourth_percent": 9, "nitrogen": 0}, "nominal_atomic_percent": {"Al": 7.95, "La": 22.73, "O": 62.12, "Ta": 3.41, "Zr": 3.79}, "method": "One cell of this glass, which learned potentials quenched from the melt and DFT then relaxed. One cell's values scatter about the glass's. Springs kept the hot anions from pairing. So fast a quench leaves more disorder than a real glass has, and the composition may really crystallise or unmix. VASP then calculated the cells in r²SCAN+rVV10 at one k-point, without spin. A cell counts as relaxed if no force is over 0.15 eV/Å. A learned potential proposes how the ions follow a strain or a field, and directions in which it slides are pinned. That can leave one cell's modulus a fifth too high. The moduli are Voigt's averages, an upper bound. Neighbours are counted within 1.32 times the cation's usual distance to its three nearest anions, and their means are over the cations. The mean bond length averages each kind of bond's median. The formation energy is from the elements' crystals and molecules, whose runs had their own cutoff and k-meshes, with no correction. The electrons' responses are plain r²SCAN's. The spectrum is of independent electrons on a finer mesh, with the empty bands raised by HSE06's shift. Tauc's line is fitted where α is 30,000 to 200,000 per cm, and no gap is given where it ends well below the cells' lowest transitions. The index is at 633 nm, from ε∞ in a finite field, with that spectrum's dispersion.", "check_against_measurements": {"summary": "Against measurements on dense films and bulk glasses of oxides and oxynitrides, this method's mean error, and its root-mean-square error in a change, were: density 1% low and 5% (45 cases); Young's modulus 18% low and 21% (29 cases); index 1% high and 3% (34 cases); dielectric constant κ 3% low and 37% (76 cases); Tauc gap 13% low and 23% (31 cases, and 1 with no value). Over amorphous materials of all sorts, they were 1% high and 2% for 50 bond lengths, and 1% high and 13% for 53 coordination numbers. No formation energy or thermal conductivity was compared.", "properties": {"density": {"bar": "met", "least_change_taken_as_resolved": "12%"}, "Young's modulus": {"bar": "missed, with an error in a change of 21% (23% among films), against a bar of 11% and 64% for predicting no change", "least_change_taken_as_resolved": "26%"}, "refractive index": {"bar": "missed, with an error in a change of 4.1% among films, against a bar of 3.5% and 19% for predicting no change", "least_change_taken_as_resolved": "7%"}, "dielectric constant κ": {"bar": "missed, with an error in a change of 37% (45% among films), against a bar of 15% and 90% for predicting no change", "least_change_taken_as_resolved": "57%"}, "Tauc gap": {"bar": "missed, with an error in a change of 23%, against a bar of 9% and 39% for predicting no change", "least_change_taken_as_resolved": "26%"}, "mean bond length": {"bar": "missed, with an error in a change of 2.7% among films, against a bar of 2% and 22% for predicting no change", "least_change_taken_as_resolved": "4%"}, "mean coordination number": {"bar": "missed, with an error in a change of 13% (15% among films), against a bar of 10% and 69% for predicting no change", "least_change_taken_as_resolved": "17%"}}}, "known_limit": "In the comparison with measurements, five of nine films with much La or Zr had a calculated κ of 1.6 to 1.8 times the measured one, though two of LaLuO₃ had a third too little. So a rise in κ that comes from adding either may not be real.", "atoms_in_the_cell": {"Al": 8, "La": 22, "O": 63, "Ta": 4, "Zr": 4}, "density_g_per_cm3": 6.11, "youngs_modulus_gpa": 107.254, "mean_coordination": 6.316, "mean_bond_length_angstrom": 2.288, "formation_energy_ev_per_atom": -3.578, "bulk_modulus_gpa": 108.382, "shear_modulus_gpa": 40.168, "failures": [], "structure_from_the_learned_potential": {"cubic_cell_side_angstrom": 11.371, "positions_angstrom": {"Al": [[2.1, 5.142, 6.034], [6.667, 9.128, 6.959], [11.258, 3.896, 4.123], [5.411, 4.428, 9.908], [7.919, 3.724, 0.528], [6.573, 10.229, 9.403], [0.47, 6.266, 8.347], [0.215, 9.471, 8.173]], "La": [[3.448, 10.47, 3.252], [9.46, 7.165, 5.477], [2.056, 1.986, 1.578], [8.284, 6.686, 9.253], [1.253, 1.196, 5.993], [10.931, 4.454, 0.355], [4.947, 7.092, 4.568], [7.129, 10.143, 3.563], [9.721, 3.55, 6.931], [9.146, 11.024, 6.196], [10.436, 0.849, 9.689], [4.136, 10.921, 6.808], [2.798, 10.831, 10.117], [5.678, 4.518, 6.783], [4.238, 7.672, 8.632], [1.534, 6.672, 2.772], [4.942, 8.08, 0.811], [0.272, 8.422, 11.276], [5.688, 1.027, 0.703], [4.916, 4.613, 1.82], [5.555, 1.784, 4.358], [9.457, 1.469, 2.727]], "O": [[7.004, 8.541, 8.61], [6.838, 10.866, 7.509], [5.681, 4.621, 4.128], [7.966, 8.647, 1.914], [6.358, 9.809, 11.179], [10.082, 5.687, 7.931], [9.698, 10.531, 3.966], [11.311, 2.385, 8.201], [6.226, 3.617, 11.328], [9.855, 4.795, 4.768], [11.233, 3.418, 2.433], [3.187, 8.603, 10.682], [7.936, 0.187, 1.458], [3.68, 3.856, 9.517], [6.474, 3.305, 8.775], [1.286, 10.247, 4.853], [1.914, 3.641, 6.926], [1.274, 1.764, 10.604], [1.019, 6.506, 6.591], [7.835, 0.976, 4.355], [10.988, 11.123, 7.563], [3.409, 0.132, 0.874], [8.987, 7.921, 11.092], [1.409, 6.418, 0.312], [5.096, 8.833, 2.987], [5.099, 8.47, 6.57], [4.32, 2.495, 2.208], [1.531, 8.98, 2.044], [5.486, 0.179, 2.694], [7.563, 3.378, 5.782], [10.402, 6.468, 1.59], [6.147, 0.722, 9.68], [3.766, 5.7, 6.165], [4.74, 10.018, 8.905], [9.271, 2.635, 0.155], [6.638, 6.372, 1.145], [4.407, 5.84, 10.917], [3.207, 0.981, 4.788], [11.368, 8.005, 4.181], [2.279, 6.451, 8.947], [0.531, 10.249, 9.809], [2.581, 1.05, 8.092], [8.493, 10.656, 9.817], [3.793, 6.487, 2.474], [2.382, 4.118, 0.655], [11.259, 7.828, 9.016], [10.892, 2.412, 5.061], [8.647, 5.264, 11.326], [7.772, 3.607, 2.333], [5.395, 10.743, 5.07], [7.908, 8.995, 5.754], [10.387, 10.073, 1.124], [7.312, 6.039, 5.874], [0.837, 4.652, 9.621], [5.396, 1.792, 6.826], [5.995, 5.797, 8.867], [0.559, 0.535, 2.733], [1.387, 4.783, 4.422], [8.275, 6.479, 3.353], [10.784, 8.793, 6.619], [2.69, 7.907, 4.696], [1.914, 9.264, 7.394], [8.621, 1.569, 7.851]], "Ta": [[8.468, 6.86, 1.451], [1.207, 8.508, 5.698], [2.563, 5.4, 10.577], [6.745, 1.553, 8.124]], "Zr": [[1.859, 2.812, 8.844], [7.737, 4.642, 4.202], [8.439, 9.956, 0.328], [0.007, 10.021, 2.994]]}}, "structure_relaxed_by_dft": {"cubic_cell_side_angstrom": 11.342, "positions_angstrom": {"Al": [[2.091, 5.12, 6.015], [6.652, 9.107, 6.942], [11.233, 3.873, 4.11], [5.403, 4.41, 9.876], [7.915, 3.697, 0.511], [6.55, 10.209, 9.391], [0.46, 6.255, 8.32], [0.219, 9.452, 8.148]], "La": [[3.422, 10.432, 3.245], [9.431, 7.138, 5.452], [2.066, 1.987, 1.583], [8.279, 6.68, 9.233], [1.244, 1.175, 5.964], [10.92, 4.428, 0.362], [4.943, 7.064, 4.546], [7.112, 10.117, 3.559], [9.705, 3.536, 6.916], [9.131, 11.019, 6.183], [10.408, 0.853, 9.685], [4.118, 10.886, 6.797], [2.801, 10.81, 10.098], [5.676, 4.503, 6.77], [4.229, 7.645, 8.593], [1.508, 6.638, 2.76], [4.89, 8.069, 0.82], [0.29, 8.422, 11.236], [5.678, 1.017, 0.712], [4.895, 4.602, 1.798], [5.526, 1.786, 4.35], [9.449, 1.452, 2.716]], "O": [[6.985, 8.526, 8.596], [6.803, 10.844, 7.497], [5.669, 4.59, 4.09], [7.983, 8.635, 1.918], [6.334, 9.775, 11.165], [10.045, 5.671, 7.918], [9.672, 10.506, 3.954], [11.268, 2.384, 8.202], [6.219, 3.593, 11.297], [9.84, 4.785, 4.742], [11.217, 3.392, 2.422], [3.134, 8.573, 10.658], [7.897, 0.21, 1.449], [3.666, 3.852, 9.489], [6.465, 3.303, 8.76], [1.283, 10.215, 4.841], [1.872, 3.625, 6.903], [1.271, 1.782, 10.6], [0.999, 6.48, 6.558], [7.822, 0.993, 4.334], [10.974, 11.099, 7.531], [3.407, 0.108, 0.876], [8.999, 7.912, 11.074], [1.399, 6.42, 0.319], [5.09, 8.81, 2.988], [5.09, 8.439, 6.542], [4.315, 2.478, 2.197], [1.522, 8.949, 2.036], [5.46, 0.159, 2.701], [7.554, 3.363, 5.769], [10.387, 6.437, 1.617], [6.067, 0.718, 9.664], [3.754, 5.672, 6.159], [4.725, 9.967, 8.889], [9.27, 2.614, 0.114], [6.612, 6.379, 1.118], [4.403, 5.835, 10.872], [3.194, 0.982, 4.767], [11.331, 7.983, 4.164], [2.257, 6.449, 8.91], [0.539, 10.239, 9.768], [2.569, 1.049, 8.078], [8.443, 10.643, 9.793], [3.778, 6.477, 2.459], [2.374, 4.13, 0.674], [11.221, 7.812, 8.992], [10.845, 2.387, 5.042], [8.642, 5.245, 11.315], [7.781, 3.584, 2.314], [5.394, 10.725, 5.082], [7.889, 8.978, 5.735], [10.373, 10.131, 1.101], [7.293, 6.014, 5.852], [0.839, 4.647, 9.603], [5.376, 1.811, 6.811], [5.992, 5.784, 8.841], [0.607, 0.536, 2.77], [1.393, 4.757, 4.399], [8.222, 6.455, 3.343], [10.75, 8.768, 6.61], [2.691, 7.886, 4.682], [1.921, 9.23, 7.377], [8.6, 1.564, 7.839]], "Ta": [[8.457, 6.839, 1.442], [1.199, 8.47, 5.687], [2.552, 5.408, 10.548], [6.718, 1.541, 8.11]], "Zr": [[1.851, 2.803, 8.823], [7.723, 4.616, 4.18], [8.422, 9.939, 0.336], [0.01, 10.0, 2.983]]}}, "run_times": ["melt and quench on the learned potential PET-MAD-S 1.6 (with VASP's single points, to correct its pressure), 6 runs (98 to 101 atoms): 4,622 to 13,225 s each on 4 vCPUs (AMD EPYC, Intel Xeon).", "r²SCAN+rVV10 relaxation in VASP, 6 runs (98 to 101 atoms): 484 to 2,150 s each on 16 vCPUs (AMD EPYC, Intel Xeon).", "r²SCAN response to a field in VASP, 4 runs (98 to 100 atoms): 3,231 to 4,818 s each on 16 vCPUs (AMD EPYC).", "r²SCAN+rVV10 force constants in VASP, 4 runs (98 to 100 atoms): 894 to 1,394 s each on 16 vCPUs (AMD EPYC, Intel Xeon).", "r²SCAN+rVV10 elastic constants in VASP, 6 runs (98 to 101 atoms): 945 to 2,545 s each on 16 vCPUs (AMD EPYC, Intel Xeon).", "HSE06 levels in VASP, 4 runs (98 to 100 atoms): 424 to 553 s each on 16 vCPUs (AMD EPYC, Intel Xeon).", "r²SCAN optical spectrum in VASP, 4 runs (98 to 100 atoms): 864 to 2,116 s each on 16 vCPUs (AMD EPYC, Intel Xeon).", "r²SCAN response to a field in VASP (again, by damped steps, as the Born charges had missed their sum rule) (100 atoms): 5,344 s on 16 vCPUs (AMD EPYC)."]}